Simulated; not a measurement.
{"formula": "(NH4)2VOF4", "space_group": "Pna2_1", "property": "surface energy and band edges", "of": {"face": "(1 0 0)", "termination": "half a plane of H, with NH2 (out of NH2V) at 0.86 Å, O at 1.15 Å, 2 F (out of HF2) at 1.27 Å, H (out of HF2) at 1.69 Å, V (out of NH2V) at 2.14 Å, H at 2.55 Å, H at 2.72 Å, half a plane of H at 3.12 Å and H at 3.22 Å beneath it as cut"}, "method": {"name": "r²SCAN+U+rVV10 (U = 1 eV on V) on a slab, with HSE06 for the band edges that are marked so", "program": "dft", "known_error": "Magnets with a gap are untested, and on ten faces of other crystals ionisation energies were on average 0.8 eV too low in r²SCAN and 0.4 eV off in HSE06, and up to 1.7 and 1.1 too low. No slab in those tests had a U."}, "notes": ["The slab was started in the crystal's magnetic order, and no other was tried at the face.", "The band edges are the crystal's own, and leave out the face's states in the gap.", "Layers, chains or molecules can stay where the learned potential left them, with forces under the limit, so the outer atoms' moves are unsure.", "The moments are sizes, for each element's outermost atoms, however deep those lie. Each is within a sphere whose radius is about 0.4 of its atom's shortest bond, so a change in that bond at the face changes the value by that alone.", "The cut isn't flat, but goes round some atoms.", "In the slab's middle, the orbitals that have a U started from the crystal's own filling. Near its faces they went on from a thinner slab's, which had started from that too. The free atoms were slightly shaken. The outer ions' other fillings weren't searched, and one may lie lower.", "The slab is bare and stoichiometric. A learned potential (PET-OMat) chose its cut and starting positions, from which r²SCAN+U+rVV10 relaxed it, with its middle held. A reconstruction may have been missed.", "The remaining notes are on the crystal's structure and ground state.", "r²SCAN+U+rVV10 can choose the wrong magnetic order, or give one to a crystal that really has none.", "A U can give moments to a compound with one d electron that really has none, as it does the metal SrVO₃, and VO₂, whose ions really pair."], "caution": "Some of these results are doubtful; see the notes after them.", "values": {"surface_energy_J_per_m2": 0.35, "ionisation_energy_eV": 5.18, "electron_affinity_eV": 2.9, "ionisation_energy_hse06_eV": 6.39, "electron_affinity_hse06_eV": 2.29, "gap_at_face_eV": 1.84, "filled_surface_states_above_valence_top_eV": 0.43, "tensile_surface_stress_averaged_over_directions_N_per_m": 0.1, "outer_atoms_move_out_from_slab_middle_A": {"H": -0.19}, "moment_within_spheres_of_topmost_atoms_μB": {"V": 0.73}, "their_moment_within_spheres_in_the_crystal_μB": {"V": 0.73}}, "structure": {"cell": {"a": 7.562, "b": 11.701, "c": 5.7}, "sites": [["N", "4a", 0.0079, 0.233, 0], ["N", "4a", 0.1599, 0.4103, 0.4927], ["H", "4a", 0.0259, 0.7784, 0.6734], ["H", "4a", 0.0384, 0.1555, 0.9281], ["H", "4a", 0.0483, 0.3685, 0.5475], ["H", "4a", 0.092, 0.7282, 0.4069], ["H", "4a", 0.1138, 0.2876, -0.0068], ["H", "4a", 0.1531, 0.4236, 0.3149], ["H", "4a", 0.1735, 0.488, 0.5783], ["H", "4a", 0.2286, 0.8621, 1.0232], ["V", "4a", 0.1683, 0.0709, 0.5145], ["O", "4a", 0.2006, 0.6333, 0.1984], ["F", "4a", -0.0028, 0.1898, 0.4701], ["F", "4a", 0.0055, 1.0112, 0.7554], ["F", "4a", 0.2118, 0.6107, 0.7331], ["F", "4a", 0.221, 0.4229, 1.0037]], "relaxed_in": "r²SCAN+U+rVV10 (U = 1 eV on V)", "starting_structure": "a calculated one from the Materials Project", "slab": {"atoms": 192, "thickness_A": 22.7, "surface_cell": {"a": 5.7, "b": 11.7, "gamma": 90.0}}}, "ground_state": {"method": "r²SCAN+U+rVV10", "program": "dft", "energy_above_hull_meV_per_atom": 8, "magnetic_order": "ferromagnetic", "kind_of_order_is_decided_in_this_method": false}, "notes_on_the_results": {"notes": ["Relaxing moves H atoms by up to 1.2 Å, so the values are of a face that has rearranged, and may no longer end as it was cut.", "Hydrogen atoms well under the face turn as it relaxes, so a thicker slab may have a lower surface energy, and a thinner slab gives 0.41 J/m².", "In HSE06 the crystal and the slab may have their open shells in different states, so its band edges are less sure.", "The cut breaks only long contacts and hydrogen bonds, 3.0 H–F (1.78 Å) and 9.0 H···O (1.82 to 2.07 Å) per nm², for the two new faces together.", "The remaining notes are on the crystal's structure and ground state.", "The magnetic order is undecided, since the lowest states are too close to rank with confidence."]}, "run_times": {"this_property": ["The learned potential PET-OMat, first guess at the structure, which DFT may not use (64 atoms): 26 s on 4 vCPUs (AMD EPYC).", "The learned potential PET-OMat, screening and relaxations of candidate slabs, 6 runs: from 8 s (at most 96 atoms) to 38 min (at most 200 atoms, 11 faces) on 16 vCPUs, summing to 55 min.", "r²SCAN+U+rVV10 relaxation in a fixed cell, 9 runs (spin-polarised): from 89 s (64 atoms, 32 k-points, 5 steps) to 11 min (192 atoms, 6 k-points, cell with vacuum, 8 steps) on 16 vCPUs (Intel Xeon), summing to 36 min.", "r²SCAN+U+rVV10 single point, 12 runs (spin-polarised): from 23 s (64 atoms, 6 k-points, cell with vacuum) to 3.6 min (192 atoms, 8 k-points, cell with vacuum) on 16 vCPUs (Intel Xeon), summing to 18 min.", "r²SCAN+U+rVV10 single point with band energies, 4 runs (spin-polarised): from 29 s (64 atoms, 18 k-points, bands at 1 k-point) to 14 min (192 atoms, 8 k-points, bands at 22 k-points, cell with vacuum) on 16 vCPUs (Intel Xeon), summing to 28 min.", "HSE06 single point with band energies (64 atoms, 18 k-points, bands at 2 k-points, spin-polarised): 2.5 min on 16 vCPUs (Intel Xeon).", "HSE06 single point, 2 runs (spin-polarised, cell with vacuum): 16 min (64 atoms, 6 k-points) and 58 min (128 atoms, 3 k-points) on 16 vCPUs (Intel Xeon).", "HSE06 single point (128 atoms, 6 k-points, spin-polarised, cell with vacuum): 44 min on 32 vCPUs (AMD EPYC).", "Together these used 80 vCPU-hours.", "These runs were for 3 cuts of its faces together."]}}